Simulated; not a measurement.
{"material": "ZrO2 with Ce on 6.25% of the cation sites, as a (111) film at +2% biaxial strain", "wanted": "its permittivity, stiffness and piezoelectric constants", "series": ["Fluorite oxides with 2 Ce on cation sites, in a cell of 32 formula units, as a (111) film at +2% strain: the host changes", "ZrO2 with 2 X on cation sites, in a cell of 32 formula units, as a (111) film at +2% strain: the element X changes", "ZrO2 with 2 Ce on cation sites, in a cell of 32 formula units, as a (111) film: the strain changes", "ZrO2 with n Ce on cation sites, in a cell of 32 formula units, as a (111) film at +2% strain: the number n changes"], "method": "Plane-wave PAW DFT in our DFT code, at 0 K, in a neutral periodic cell of 32 formula units, Zr30Ce2O64, with a smooth cutoff centred at 570 eV (510 in HSE06). Structures were searched with the learned potential PET-MAD, and relaxed on the forces of r²SCAN+rVV10. The cations are in one fixed quasi-random arrangement. The search for the tetragonal phase leans against forms in which Hf and Zr lose their eighth bond, so such a form can lie lower. The film is a bulk cell with no surfaces, whose plane is held at this strain from the same composition's stress-free polar phase (positive is tensile). It can stretch and shear out of that plane. The other phases are clamped to that plane, each in the lowest of the orientations that fit it best. One that wasn't found may last in an orientation that fits less well. Values in r²SCAN, PBEsol and LDA are each relaxed again in that functional, on its own lattice. Gaps are between the last filled and the first empty level on four k-points that include Γ, after a search for lower electronic states, and HSE06's are on the r²SCAN+rVV10 structures. Optical permittivities and Born charges are by perturbation theory, on k-points that our DFT code refines. The ions' harmonic response, the stiffness and the Berry phases are by finite differences on the k-point (¼, ¼, ¼).", "definitions": "Permittivities are relative and at fixed strain, stiffnesses are at fixed field, and piezoelectric constants are the proper ones. All are those of one domain, with no part from moving walls, hopping defects or a change of phase. Axes 1, 2 and 3 are x, y and z, which lie along or near each cell's a, b and c. In the polar phase a is the long axis, and c points along the polarisation as counted from the fluorite structure. The tetragonal phase has a cell like the fluorite's, and its fourfold axis is that of its largest shift, which is usually a. d33f is along the normal of the film, with the plane across it clamped. A mean is a third of the trace. Stiffnesses are the slopes of the stress in the strained state, and C13 is that of σ3. The effective polar frequency is that at which one vibration with all the Born charges' strength would give the ions' part of the permittivity. The shifts are means along axis 3, for a field or a strain along it, and linearity is tested only there. Coordinations are Hoppe's effective ones.", "known_errors": ["Mean errors of r²SCAN+rVV10 against measurements at room temperature, with marks that were set beforehand: monoclinic and polar fluorites' static permittivity, 17% on 4 values (mark 25%); bulk yttria-stabilised zirconia's static permittivity, 21% on 4 values (mark 20%) and 44% on 1 change with doping, which misses; doped tetragonal and cubic films' static permittivity, 41% on 6 values (mark 25%), which misses; yttria-stabilised zirconia's optical permittivity, 9% on 1 value (mark 10%).", "For HfO2 and its alloys alone, the sizes were off by these amounts: static permittivity −31 to +145% (8 values).", "For ZrO2 and its alloys alone, the sizes were off by these amounts: static permittivity −11 to +27% (6 values); optical permittivity +9% (1 value).", "Laboratories differ by up to about half on these permittivities. Stiffnesses, piezoelectric constants, strained films and uncompensated vacancies weren't checked against measurements.", "Against denser k-meshes, in one or two doped cells, the semilocal permittivities, stiffnesses and e33 moved by 0.2% at most, and the shears' e by under 2%, but the one k-point splits tetragonal HfO2's two equal principal values by up to 6%.", "In 16 polar cells VASP, along our DFT code's patterns of shifts, differed on average by 2.9% in the ions' part of ε33, 3.7% in e33 and 0.6% in C33.", "In 3 doped hafnias, the standard deviation between two or three quasi-random arrangements was 0 to 2% in the monoclinic phase's mean static permittivity, 1 to 5% in the polar one's, 18 to 39% in the tetragonal one's and 7 to 43% in e33.", "In 5 doped zirconias, the standard deviation between two or three quasi-random arrangements was 0 to 1% in the monoclinic phase's mean static permittivity, 1 to 10% in the polar one's, 2 to 7% in the tetragonal one's and 3 to 32% in e33."], "doubts": ["Some of these results are doubtful; see the notes after them."], "phases": {"polar orthorhombic (Pca2₁)": {"mean_static_permittivity": {"r²SCAN+rVV10": 29.3, "r²SCAN": 30.5, "PBEsol": 30.9, "LDA": 28.6}, "static_permittivity_normal_to_the_film": {"r²SCAN+rVV10": 28.3, "r²SCAN": 29.6, "PBEsol": 29.8, "LDA": 27.7}, "static_permittivity_11_22_33": {"r²SCAN+rVV10": [23.4, 31.2, 33.2], "r²SCAN": [23.7, 33.0, 34.9], "PBEsol": [24.9, 33.5, 34.3], "LDA": [23.6, 30.7, 31.6]}, "mean_optical_permittivity": {"r²SCAN+rVV10": 5.17, "r²SCAN": 5.15, "PBEsol": 5.66, "LDA": 5.65}, "e33_C_per_m2": {"r²SCAN+rVV10": -1.67, "r²SCAN": -1.61, "PBEsol": -1.56, "LDA": -1.65}, "e31_C_per_m2": {"r²SCAN+rVV10": -2.51, "r²SCAN": -3.01, "PBEsol": -2.31, "LDA": -1.63}, "e32_C_per_m2": {"r²SCAN+rVV10": -2.15, "r²SCAN": -2.25, "PBEsol": -2.02, "LDA": -1.81}, "e15_C_per_m2": {"r²SCAN+rVV10": -0.35, "r²SCAN": -0.44, "PBEsol": -0.35, "LDA": -0.21}, "e24_C_per_m2": {"r²SCAN+rVV10": 0.77, "r²SCAN": 0.76, "PBEsol": 0.82, "LDA": 0.84}, "d33f_pm_per_V": {"r²SCAN+rVV10": -1.44, "r²SCAN": -1.53, "PBEsol": -1.06, "LDA": -0.6}, "C11_C22_C33_GPa": {"r²SCAN+rVV10": [289, 363, 360], "r²SCAN": [253, 358, 359], "PBEsol": [285, 352, 349], "LDA": [333, 375, 365]}, "C23_C13_C12_GPa": {"r²SCAN+rVV10": [114, 80, 105], "r²SCAN": [112, 66, 89], "PBEsol": [114, 84, 107], "LDA": [125, 105, 131]}, "C44_C55_C66_GPa": {"r²SCAN+rVV10": [78, 63, 100], "r²SCAN": [75, 53, 92], "PBEsol": [72, 59, 95], "LDA": [77, 70, 106]}, "gap_eV": {"r²SCAN+rVV10": 2.3, "r²SCAN": 2.27, "PBEsol": 2.03, "LDA": 2.08, "HSE06": 3.9}, "lattice_constants_A": {"r²SCAN+rVV10": [5.335, 5.132, 5.144], "r²SCAN": [5.353, 5.143, 5.158], "PBEsol": [5.318, 5.121, 5.131], "LDA": [5.271, 5.088, 5.092]}, "what_explains_them_in_r²SCAN+rVV10": {"angles_deg": [91.4, 91.4, 91.3], "volume_per_cation_site_A3": 35.18, "density_g_per_cm3": 5.96, "by_element": {"Ce": {"coordination": 6.6, "bond_A": 2.276, "bader_charge_e": 2.42, "mean_born_charge_e": 5.5, "shift_against_O_pm_per_MV_per_cm": 1.48, "shift_against_O_pm_per_percent_of_strain": -1.83}, "Zr": {"coordination": 6.6, "bond_A": 2.156, "bader_charge_e": 2.69, "mean_born_charge_e": 5.4, "shift_against_O_pm_per_MV_per_cm": 1.17, "shift_against_O_pm_per_percent_of_strain": -1.19}, "O": {"coordination": 3.3, "bond_A": 2.162, "bader_charge_e": -1.34, "mean_born_charge_e": -2.7}}, "mean_stress_in_the_plane_GPa": 6.3, "anions'_mean_polar_shift_A": 0.255, "effective_polar_frequency_per_cm": 275, "ions'_part_of_the_permittivity_33": {"linear": 28.1, "between fields of ±1 MV/cm": 28.2}, "with_the_ions_clamped": {"e33_C_per_m2": 0.64, "C33_GPa": 402}, "ions'_part_of_e33_C_per_m2": {"linear": -2.31, "between strains of ±0.5%": -2.31}}}, "tetragonal (P4₂/nmc)": {"orientation": "It has its fourfold axis at about 55° to the film's normal.", "mean_static_permittivity": {"r²SCAN+rVV10": 63.7, "r²SCAN": 64.9, "PBEsol": 54.0, "LDA": 52.0}, "static_permittivity_normal_to_the_film": {"r²SCAN+rVV10": 32.9, "r²SCAN": 50.9, "PBEsol": 40.2, "LDA": 30.6}, "static_permittivity's_principal_values": {"r²SCAN+rVV10": [19.5, 45.2, 126.4], "r²SCAN": [20.4, 52.2, 122.2], "PBEsol": [22.0, 47.3, 92.7], "LDA": [20.5, 40.3, 95.3]}, "mean_optical_permittivity": {"r²SCAN+rVV10": 5.18, "r²SCAN": 5.14, "PBEsol": 5.65, "LDA": 5.7}, "gap_eV": {"r²SCAN+rVV10": 2.57, "r²SCAN": 2.42, "PBEsol": 2.18, "LDA": 2.43, "HSE06": 4.09}, "lattice_constants_A": {"r²SCAN+rVV10": [5.277, 5.137, 5.135], "r²SCAN": [5.297, 5.149, 5.145], "PBEsol": [5.257, 5.126, 5.122], "LDA": [5.187, 5.088, 5.093]}, "share_of_Hf_and_Zr_with_eight_bonds_of_those_that_vacancies_allow": {"r²SCAN+rVV10": 0.8, "r²SCAN": 0.33, "PBEsol": 0.33, "LDA": 1.0}, "what_explains_them_in_r²SCAN+rVV10": {"angles_deg": [91.5, 92.2, 91.9], "volume_per_cation_site_A3": 34.75, "density_g_per_cm3": 6.035, "by_element": {"Ce": {"coordination": 7.4, "bond_A": 2.301, "bader_charge_e": 2.42, "mean_born_charge_e": 5.42, "shift_against_O_pm_per_MV_per_cm": 3.25}, "Zr": {"coordination": 6.3, "bond_A": 2.146, "bader_charge_e": 2.69, "mean_born_charge_e": 5.43, "shift_against_O_pm_per_MV_per_cm": 5.48}, "O": {"coordination": 3.2, "bond_A": 2.155, "bader_charge_e": -1.34, "mean_born_charge_e": -2.71}}, "mean_stress_in_the_plane_GPa": 3.8, "anions'_mean_tetragonal_shift_along_a_b_c_A": [0.3, 0.0, 0.03], "effective_polar_frequency_per_cm": 177, "ions'_part_of_the_permittivity_33": {"linear": 75.8, "between fields of ±1 MV/cm": 123.1}}}, "monoclinic (P2₁/c)": {"orientation": "It has its long axis (when stress-free) at about 55° to the film's normal, its twofold axis at about 55° to the film's normal and the normal within its obtuse angle.", "mean_static_permittivity": {"r²SCAN+rVV10": 22.4, "r²SCAN": 22.8, "PBEsol": 23.3, "LDA": 21.9}, "static_permittivity_normal_to_the_film": {"r²SCAN+rVV10": 23.2, "r²SCAN": 23.6, "PBEsol": 23.9, "LDA": 22.5}, "static_permittivity's_principal_values": {"r²SCAN+rVV10": [19.5, 23.3, 24.4], "r²SCAN": [19.4, 24.1, 25.0], "PBEsol": [19.8, 24.4, 25.6], "LDA": [19.0, 22.7, 24.0]}, "mean_optical_permittivity": {"r²SCAN+rVV10": 5.16, "r²SCAN": 5.13, "PBEsol": 5.64, "LDA": 5.63}, "gap_eV": {"r²SCAN+rVV10": 2.6, "r²SCAN": 2.58, "PBEsol": 2.31, "LDA": 2.34, "HSE06": 4.23}, "lattice_constants_A": {"r²SCAN+rVV10": [5.152, 5.363, 5.004], "r²SCAN": [5.173, 5.373, 5.016], "PBEsol": [5.139, 5.355, 4.988], "LDA": [5.09, 5.32, 4.953]}, "what_explains_them_in_r²SCAN+rVV10": {"angles_deg": [90.3, 95.2, 90.7], "volume_per_cation_site_A3": 34.42, "density_g_per_cm3": 6.092, "by_element": {"Ce": {"coordination": 6.6, "bond_A": 2.254, "bader_charge_e": 2.4, "mean_born_charge_e": 5.62, "shift_against_O_pm_per_MV_per_cm": 0.68}, "Zr": {"coordination": 6.7, "bond_A": 2.144, "bader_charge_e": 2.68, "mean_born_charge_e": 5.35, "shift_against_O_pm_per_MV_per_cm": 0.65}, "O": {"coordination": 3.4, "bond_A": 2.146, "bader_charge_e": -1.33, "mean_born_charge_e": -2.68}}, "mean_stress_in_the_plane_GPa": -1.4, "effective_polar_frequency_per_cm": 329, "ions'_part_of_the_permittivity_33": {"linear": 18.5, "between fields of ±1 MV/cm": 18.5}}}}, "changes": {"from": "ZrO2 with Ce on 6.25% of the cation sites, as a (111) film at 0% biaxial strain", "the polar phase's static permittivity normal to the film": {"r²SCAN+rVV10": 1.8, "r²SCAN": 2.1, "PBEsol": 1.8, "LDA": 1.6, "methods_agree_on_the_sign": "yes"}, "the polar phase's e33, in C/m²": {"r²SCAN+rVV10": 0.05, "r²SCAN": -0.09, "PBEsol": 0.05, "LDA": 0.19, "methods_agree_on_the_sign": "no"}, "the polar phase's d33 with its plane clamped, in pm/V": {"r²SCAN+rVV10": 1.46, "r²SCAN": 1.61, "PBEsol": 1.62, "LDA": 1.68, "methods_agree_on_the_sign": "yes"}, "the tetragonal phase's static permittivity normal to the film, with its fourfold axis at about 55° to the film's normal": {"r²SCAN+rVV10": -15.4, "r²SCAN": -5.1, "PBEsol": -9.9, "LDA": -8.6, "methods_agree_on_the_sign": "yes"}}, "r²SCAN+rVV10_structure_of_the_polar_phase": {"cell_A": [[10.668, -0.116, -0.137], [-0.121, 10.263, -0.137], [-0.121, -0.116, 10.288]], "fractional_positions": {"Ce": "0.9893 0.9974 0.9951; 0.7597 0.4998 0.7463", "Zr": "0.9852 0.9895 0.5011; 0.0173 0.7548 0.7443; 0.0160 0.7563 0.2469; 0.9859 0.4892 0.0028; 0.9861 0.4898 0.4973; 0.0151 0.2613 0.7479; 0.0126 0.2599 0.2525; 0.7613 0.9939 0.7476; 0.7661 0.9934 0.2530; 0.7353 0.7606 0.0063; 0.7353 0.7596 0.4982; 0.7658 0.4947 0.2500; 0.7337 0.2594 0.0005; 0.7348 0.2527 0.4972; 0.4843 0.9914 0.0022; 0.4835 0.9884 0.5006; 0.5130 0.7590 0.7515; 0.5134 0.7566 0.2478; 0.4848 0.4907 0.0015; 0.4846 0.4884 0.5011; 0.5115 0.2526 0.7477; 0.5136 0.2567 0.2481; 0.2651 0.9927 0.7520; 0.2661 0.9950 0.2521; 0.2381 0.7544 0.0009; 0.2364 0.7567 0.5003; 0.2671 0.4936 0.7507; 0.2670 0.4946 0.2531; 0.2367 0.2614 0.0028; 0.2353 0.2557 0.5017", "O": "0.8569 0.8597 0.8723; 0.8873 0.8580 0.6249; 0.8609 0.8601 0.3762; 0.8825 0.8556 0.1302; 0.9373 0.5980 0.8290; 0.8269 0.5974 0.5618; 0.9359 0.5921 0.3206; 0.8182 0.5930 0.0717; 0.8677 0.3530 0.8782; 0.8884 0.3560 0.6201; 0.8601 0.3594 0.3736; 0.8871 0.3620 0.1275; 0.9264 0.0964 0.8097; 0.8151 0.0886 0.5664; 0.9330 0.0950 0.3258; 0.8151 0.1001 0.0806; 0.6097 0.8978 0.8756; 0.6344 0.8879 0.6240; 0.6108 0.8902 0.3761; 0.6358 0.8949 0.1262; 0.6762 0.6679 0.8323; 0.5784 0.6473 0.5846; 0.6824 0.6581 0.3229; 0.5703 0.6574 0.0771; 0.6056 0.3858 0.8773; 0.6306 0.3818 0.6182; 0.6111 0.3916 0.3728; 0.6368 0.3934 0.1240; 0.6801 0.1572 0.8235; 0.5704 0.1502 0.5770; 0.6794 0.1562 0.3226; 0.5674 0.1589 0.0745; 0.3625 0.8586 0.8748; 0.3867 0.8588 0.6250; 0.3597 0.8598 0.3744; 0.3892 0.8607 0.1253; 0.4336 0.5943 0.8290; 0.3225 0.5948 0.5760; 0.4339 0.5962 0.3300; 0.3222 0.5955 0.0790; 0.3591 0.3596 0.8749; 0.3862 0.3585 0.6254; 0.3604 0.3593 0.3751; 0.3873 0.3609 0.1259; 0.4287 0.0949 0.8289; 0.3196 0.0950 0.5792; 0.4323 0.0954 0.3288; 0.3175 0.0959 0.0780; 0.1188 0.8838 0.8689; 0.1376 0.8919 0.6222; 0.1107 0.8907 0.3750; 0.1436 0.8862 0.1276; 0.1844 0.6538 0.8235; 0.0736 0.6550 0.5742; 0.1826 0.6558 0.3252; 0.0708 0.6580 0.0729; 0.1142 0.3923 0.8763; 0.1373 0.3913 0.6253; 0.1129 0.3913 0.3765; 0.1380 0.3986 0.1260; 0.1748 0.1503 0.8326; 0.0703 0.1566 0.5751; 0.1810 0.1561 0.3266; 0.0725 0.1701 0.0814"}}, "notes_on_the_results": {"doubts": ["In r²SCAN and PBEsol the tetragonal cell has distorted with the cell's own period, and only 33% of the Hf and Zr that could have eight bonds keep them. That can halve its permittivity. The other methods are in a less distorted form.", "The tetragonal phase's ions don't respond linearly to fields of ±1 MV/cm in r²SCAN+rVV10, so its linear values may hold only for much smaller ones."]}, "run_times": ["one phase's search with PET-MAD, and its r²SCAN+rVV10 relaxations in our DFT code, 6 runs (96 atoms): 202 to 366 s each on 4 vCPUs (AMD EPYC).", "one phase's r²SCAN+rVV10 relaxations in our DFT code as a clamped film, with starts and steps from PET-MAD, 3 runs (96 atoms): 181 to 651 s each on 8 vCPUs (AMD EPYC, Intel Xeon).", "r²SCAN+rVV10 relaxations and responses to fields and strains, for 3 phases, in our DFT code (96 atoms): 3,070 s on 16 vCPUs (AMD EPYC).", "the phases relaxed again in r²SCAN, in our DFT code, with steps from PET-MAD (96 atoms): 196 s on 8 vCPUs (AMD EPYC).", "r²SCAN relaxations and responses to fields and strains, for 3 phases, in our DFT code (96 atoms): 2,036 s on 16 vCPUs (Intel Xeon).", "the phases relaxed again in PBEsol, in our DFT code, with steps from PET-MAD (96 atoms): 285 s on 8 vCPUs (Intel Xeon).", "PBEsol relaxations and responses to fields and strains, for 3 phases, in our DFT code (96 atoms): 1,171 s on 16 vCPUs (AMD EPYC).", "the phases relaxed again in LDA, in our DFT code, with steps from PET-MAD (96 atoms): 345 s on 8 vCPUs (Intel Xeon).", "LDA relaxations and responses to fields and strains, for 3 phases, in our DFT code (96 atoms): 1,528 s on 16 vCPUs (Intel Xeon).", "HSE06 single points in our DFT code, with a search for lower electronic states (96 atoms): 1,703 s on 16 vCPUs (Intel Xeon)."]}